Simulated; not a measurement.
{"defect": "interstitial O", "place": "1.3 Å from the electrode's outer plane at interface 2", "stack": "amorphous Al₂O₃ between W(110) electrodes with 6.2 more O per nm²", "series": ["Interstitial O, in a stack of amorphous Al₂O₃ between W(110) electrodes with 6.2 more O per nm², by its depth", "Interstitial O at the interface, for amorphous Al₂O₃ between electrodes, by the electrode", "Interstitials at interface 2, in a stack of amorphous Al₂O₃ between W(110) electrodes with 6.2 more O per nm², by the element"], "model": "The clean cell has 259 atoms and an area of 114 Å², with sides of 10.4 and 11.0 Å. It repeats the electrode and the oxide with no vacuum, so it's a shorted capacitor with two interfaces, whose outer planes of metal are 19.1 Å apart. The electrode is 5 atomic planes of bcc W(110). It has r²SCAN's lattice. The oxide has 7 O atoms beyond its formula for each interface. So thin a glass lies partly in layers along the electrodes. The learned potential PET-MAD melted the oxide and cooled it over 19 ps to its bulk's density, with springs that kept the electrode whole and the layers from mixing. r²SCAN took the lowest of 3 such stacks, tried 14 local disturbances on it (none of the last round lowered it by over 0.06 eV), and relaxed its atoms and period. It is one model, and a real interface has many structures. A barrier comes from a straight line through the oxide's inner potentials, extended towards the metal, though in a glass they can bend. ", "method": "Plane-wave PAW DFT in our DFT code, with waves that fade out about a cutoff of 510 eV and end at 561, a shifted 2×2×1 k-mesh and 0.2 eV of Gaussian smearing, extrapolated to none. The meta-GGA r²SCAN relaxed all the atoms. The screened hybrid HSE06, the meta-GGA LAK and the GGA PBEsol are single points on its structures. Each functional's last run had a search for lower electronic states, and a free spin unless a note says otherwise. A hybrid gives the oxide the widest gap of these, and is the least suited to the metal. The learned potential PET-MAD tried it in 14 voids of this region, and relaxed 29 more starts around the best. r²SCAN relaxed 5 of the resulting forms. Before r²SCAN's lowest form was chosen, another learned potential relaxed 64 distortions of the best so far, and r²SCAN relaxed 3 of the new forms that it gave. The lattice is the clean stack's. Every formation energy includes r²SCAN's step to a 4×4×1 mesh, which is −0.03 eV. The oxide's band edges are its bulk's in the same functional, lined up by the potential at its inner atoms. A glass's lie in the tails of its bands. The cell is neutral, so any charge on the defect comes from the electrodes, whose Fermi level sets it. Every value is for this cell's 8.8 × 10¹³ defects per cm², with no correction to a lone defect. Inside the oxide that density favours smaller charges, lowers a positive defect's levels and raises a negative one's. No value has vibrations or temperature.", "known_errors": "Against 10 measured barriers for electrons, in stacks with stoichiometric interfaces, HSE06 was 1.34 eV off on average (42% of their size), mostly too low. That failed our check, as it did no better between like cases than predicting no change. Against 8 measured barriers for electrons, in stacks with oxidised interfaces, HSE06 was 0.80 eV off on average (25% of their size), mostly too low. That failed our check, as it did no better between like cases than predicting no change. A defect's shift of the barrier had the measured sign in 9 of 9 cases in HSE06, as a median over sites, though 7 of those medians were under 0.1 eV. No formation energy or size of a shift was checked. Where this model's barriers differ from a real gate's, a defect inside the oxide can take another charge there, and its energy differs by about its charge times that. In r²SCAN, doubling the cell's area (at one k-point) lowered the formation energies of charged defects inside the oxide by 0.07 to 0.21 eV in HfO₂ (four cases, averaging 3.5% of their mean size) and by 0.4 to 0.5 eV in SiO₂ (three, 23%). It moved two in amorphous Al₂O₃ by −0.1 and +0.7 eV, the second of which had rebuilt the small cell's glass, and two at an interface by up to 0.06 eV. A harder search, from other random starts, agreed within 0.02 eV in 22 of 23 sampled cases, and lowered one O vacancy in a glass by 1.4 eV (23%). Both used only PET-MAD. Further starts from another learned potential lowered 5 of 50 cases by over 0.1 eV, by a median of 0.4 eV (19%) and up to 4.8, and the method says whether this case had those. No search annealed, so a lower form can still be missed, above all in a glass.", "notes": ["In HSE06 and LAK the program warned that some Bader basins are unstable, as they can be in a metal, so those atoms' charges are less sure."], "conventions": "A formation energy exchanges atoms with O₂ molecules. Edges and peaks count from the Fermi level, and the near atoms' places from the defect, with z rising through the oxide from interface 1 to 2. The barrier runs from the Fermi level to the oxide's conduction edge. The bands' shift fades towards a far electrode because the two are shorted. The barrier's shift follows that of the bands back to the nearer interface, and a positive one raises the electrode's effective work function. A peak is one in the density of Kohn–Sham states on the oxide's atoms near the defect, between −5 and +2.8 eV, and isn't a charge transition level. An orbital of both spins that lay wholly on those atoms would count as two states.", "formation_energy_eV": {"HSE06": -3.89, "LAK": -3.97, "r²SCAN": -4.1, "PBEsol": -3.99}, "shift_of_that_barrier_eV": {"HSE06": 0.07, "LAK": 0.07, "r²SCAN": 0.08, "PBEsol": 0.06}, "agreement_of_the_functionals": {"formation_energy": "the same sign in all, with a spread of 0.21 eV, or 5% of its mean size", "shift_of_the_barrier": "the same sign in all, with a spread of 0.02 eV, or 29% of its mean size"}, "relaxed_structure": {"r²SCAN": {"bonds_angstrom": {"O260": {"Al136": 1.82, "W2": 2.02, "W1": 2.02, "W12": 2.36}}, "new_bonds_between_host_atoms_angstrom": {"Al104–O206": 1.96}, "broken_bonds_angstrom": {"Al136–O206": 2.6}, "largest_move_of_a_host_atom_angstrom": {"within 5 Å": 0.6, "beyond": 0.19}, "near_atoms_angstrom": {"O260": [0.0, 0.0, 0.0], "Al136": [-0.48, 0.57, -1.66], "W2": [-1.46, -0.31, 1.35], "W1": [1.21, -1.08, 1.2], "O256": [0.52, 2.07, -0.92], "W12": [0.92, 1.84, 1.16], "O206": [-2.58, 0.64, -0.14], "O183": [1.01, -0.02, -2.52], "O245": [-1.76, -0.75, -2.05], "O211": [1.44, -2.39, -0.5], "O154": [2.93, -0.3, -0.02], "Al148": [2.63, -0.23, -1.8], "W13": [-1.84, 2.55, 1.36], "O171": [1.95, -2.62], "W5": [-1.29, -2.97, 1.34], "W18": [-0.25, 3.47], "Al188": [2.08, 2.87, -1.38]}}}, "other_minima_without_the_electronic_search": {"r²SCAN": [{"eV_higher": 0.06, "bonded_to": "three W"}, {"eV_higher": 0.11, "bonded_to": "three W and one Al"}, {"eV_higher": 0.37, "bonded_to": "two W and one Al"}, {"eV_higher": 0.76, "bonded_to": "three W and one Al"}, {"eV_higher": 1.11, "bonded_to": "two W and one Al"}]}, "electrons": {"HSE06": {"oxide_edges_nearest_the_defect_in_the_clean_stack_eV": {"valence": -3.89}, "those_edges_as_the_layer_of_defects_shifts_them_eV": {"valence": -3.82, "conduction": 1.62}, "peaks_that_it_adds_in_that_gap": "none found", "bader_electrons_gained_by_the_electrode": -1.13, "bader_charges": {"O260": -1.37, "Al136": 2.59, "W2": 0.61, "W1": 0.87, "W12": 0.46}, "their_changes_from_the_clean_stack": {"Al136": 0.04, "W2": 0.49, "W1": 0.39, "W12": 0.22}, "spin_on_the_near_atoms_muB": 0.0, "shift_of_the_oxide's_bands_eV_by_distance_from_that_interface": {"4 Å": 0.06, "7 Å": 0.07, "10 Å": 0.06, "13 Å": 0.05, "15 Å": 0.03}}, "LAK": {"oxide_edges_nearest_the_defect_in_the_clean_stack_eV": {"valence": -3.23}, "those_edges_as_the_layer_of_defects_shifts_them_eV": {"valence": -3.15, "conduction": 1.33}, "peaks_that_it_adds_in_that_gap": "none found", "bader_electrons_gained_by_the_electrode": -1.16, "bader_charges": {"O260": -1.39, "Al136": 2.6, "W2": 0.62, "W1": 0.87, "W12": 0.45}, "their_changes_from_the_clean_stack": {"Al136": 0.04, "W2": 0.5, "W1": 0.4, "W12": 0.22}, "spin_on_the_near_atoms_muB": 0.0, "shift_of_the_oxide's_bands_eV_by_distance_from_that_interface": {"4 Å": 0.06, "7 Å": 0.06, "10 Å": 0.06, "13 Å": 0.04, "15 Å": 0.03}}, "r²SCAN": {"oxide_edges_nearest_the_defect_in_the_clean_stack_eV": {"valence": -3.13}, "those_edges_as_the_layer_of_defects_shifts_them_eV": {"valence": -3.05, "conduction": 1.32}, "peaks_that_it_adds_in_that_gap": "none found", "bader_electrons_gained_by_the_electrode": -1.11, "bader_charges": {"O260": -1.36, "Al136": 2.6, "W2": 0.6, "W1": 0.86, "W12": 0.45}, "their_changes_from_the_clean_stack": {"Al136": 0.04, "W2": 0.48, "W1": 0.39, "W12": 0.22}, "spin_on_the_near_atoms_muB": 0.0, "shift_of_the_oxide's_bands_eV_by_distance_from_that_interface": {"4 Å": 0.06, "7 Å": 0.07, "10 Å": 0.06, "13 Å": 0.04, "15 Å": 0.03}}, "PBEsol": {"oxide_edges_nearest_the_defect_in_the_clean_stack_eV": {"valence": -2.82}, "those_edges_as_the_layer_of_defects_shifts_them_eV": {"valence": -2.76, "conduction": 0.86}, "peaks_that_it_adds_in_that_gap": "none found", "bader_electrons_gained_by_the_electrode": -1.04, "bader_charges": {"O260": -1.31, "Al136": 2.54, "W2": 0.58, "W1": 0.83, "W12": 0.44}, "their_changes_from_the_clean_stack": {"Al136": 0.06, "W2": 0.46, "W1": 0.37, "W12": 0.21}, "spin_on_the_near_atoms_muB": 0.0, "shift_of_the_oxide's_bands_eV_by_distance_from_that_interface": {"4 Å": 0.05, "7 Å": 0.05, "10 Å": 0.05, "13 Å": 0.04, "15 Å": 0.03}}}, "in_a_second_code": {"about": "r²SCAN single points in VASP at 600 eV, on the same structures and 2×2×1 mesh, with and without spin, and with its own molecules' energies and our DFT code's step to the denser mesh.", "formation_energy_eV": -4.11, "shift_of_the_barrier_eV": 0.08}, "run_times": ["survey of an interstitial's places with the learned potential PET-MAD (260 atoms): 118 s on 16 vCPUs (Intel Xeon).", "search of the defect's forms with the learned potential PET-MAD (260 atoms): 701 s on 16 vCPUs (AMD EPYC).", "relaxation with r²SCAN in our DFT code, 9 runs (259 to 260 atoms): 66 to 418 s each on 16 vCPUs (AMD EPYC, Intel Xeon).", "single point with r²SCAN in our DFT code, 4 runs (259 to 260 atoms): 133 to 1,264 s each on 32 vCPUs (AMD EPYC, Intel Xeon).", "relaxations with a learned potential, and not DFT (260 atoms): 14 s on one shared H100.", "single point with HSE06 in our DFT code, 2 runs (259 to 260 atoms): 115 to 144 s each on one H200.", "single point with LAK in our DFT code, 2 runs (259 to 260 atoms): 511 to 671 s each on 32 vCPUs (AMD EPYC).", "single point with PBEsol in our DFT code, 2 runs (259 to 260 atoms): 203 to 451 s each on 32 vCPUs (AMD EPYC, Intel Xeon)."]}